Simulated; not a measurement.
{"material": "amorphous Ti₅₅Ta₄₅ oxide", "nominal_atomic_percent": {"O": 68.99, "Ta": 13.95, "Ti": 17.05}, "how_its_cells_were_made": "The learned potential PET-MAD-S 1.6 cooled 6 melts of about 100 atoms (starting temperature 3800 to 4300 K) at 84 to 95 K/ps, with its pressure corrected to DFT's, to 45% of their starting temperature, and then to 300 K in a few ps. VASP, in r²SCAN+rVV10 without spin, then relaxed each glass's atoms and volume at 0 K. Springs kept the hot anions from pairing. So fast a quench leaves more disorder than a real glass has, and the composition may really crystallise or unmix.", "cell": "Number 5 of 6. One cell's values scatter about the glass's.", "atoms_in_the_cell": {"O": 69, "Ta": 14, "Ti": 17}, "structure": {"method": "A learned potential's quench, last relaxed in r²SCAN+rVV10 by our DFT code.", "cubic_cell_side_angstrom": 10.647, "positions_angstrom": {"O": [[10.46, 7.53, 0.38], [1.85, 4.31, 6.87], [4.82, 5.0, 6.92], [7.25, 7.68, 0.29], [6.85, 8.07, 2.92], [4.3, 9.75, 2.18], [0.81, 6.28, 5.13], [2.33, 7.33, 3.18], [8.78, 5.3, 0.32], [3.92, 3.21, 10.35], [8.75, 7.25, 8.98], [10.54, 1.0, 4.21], [4.08, 4.81, 1.81], [9.08, 9.69, 1.25], [5.81, 5.41, 3.84], [9.85, 4.08, 5.95], [0.71, 3.46, 4.14], [6.73, 2.06, 0.15], [2.47, 9.55, 8.81], [9.47, 1.56, 10.22], [3.25, 5.34, 9.05], [0.15, 3.65, 1.17], [3.79, 2.63, 7.7], [5.7, 5.2, 10.34], [3.26, 5.24, 4.63], [0.47, 4.84, 9.43], [8.35, 5.9, 3.6], [1.94, 6.21, 0.68], [6.77, 4.17, 1.9], [4.1, 7.47, 9.6], [0.14, 5.86, 2.55], [6.72, 10.61, 1.84], [6.46, 6.74, 8.14], [1.34, 1.41, 1.85], [4.68, 2.08, 2.08], [4.62, 7.21, 1.53], [6.63, 2.45, 7.56], [1.99, 8.87, 0.8], [4.68, 0.6, 8.65], [3.97, 10.59, 6.18], [5.4, 9.44, 10.39], [6.59, 0.03, 6.63], [5.66, 10.24, 4.33], [8.02, 4.75, 8.42], [9.85, 2.61, 7.8], [1.67, 1.71, 6.09], [2.89, 0.48, 3.69], [1.53, 1.74, 9.1], [0.87, 9.65, 2.72], [9.16, 1.25, 2.17], [9.07, 6.66, 5.78], [4.83, 8.51, 7.42], [0.96, 7.27, 8.47], [9.08, 3.64, 3.41], [9.78, 8.13, 3.19], [7.86, 10.17, 9.79], [3.22, 0.57, 0.2], [8.54, 9.8, 4.44], [10.21, 0.32, 6.94], [2.95, 6.81, 6.92], [1.71, 9.06, 5.46], [8.64, 9.05, 7.26], [8.58, 1.82, 5.82], [6.8, 2.19, 3.74], [4.29, 7.74, 4.7], [7.31, 4.27, 5.58], [4.59, 2.5, 5.37], [6.89, 7.98, 5.65], [10.46, 9.78, 9.44]], "Ta": [[5.49, 3.26, 0.89], [7.43, 5.97, 9.85], [8.14, 3.49, 7.03], [5.79, 8.83, 1.45], [2.35, 7.33, 5.18], [8.43, 10.57, 6.14], [3.55, 3.99, 6.1], [3.74, 5.94, 0.25], [10.02, 5.23, 4.38], [2.54, 10.53, 1.8], [0.77, 7.68, 2.11], [10.5, 1.09, 8.76], [10.63, 2.48, 2.61], [5.15, 1.44, 6.92]], "Ti": [[4.27, 9.38, 8.96], [1.6, 5.54, 8.23], [7.25, 4.02, 3.67], [8.07, 0.76, 0.51], [10.61, 2.26, 5.7], [8.08, 7.36, 7.14], [2.35, 0.17, 5.33], [5.32, 9.02, 5.58], [8.8, 8.72, 10.3], [1.18, 8.58, 9.65], [5.73, 0.92, 3.11], [10.61, 5.29, 0.47], [9.75, 10.2, 2.99], [4.57, 6.59, 7.95], [3.34, 1.8, 9.44], [4.36, 6.03, 3.28], [8.1, 7.65, 4.09]]}}, "density": {"method": "The volume that VASP's r²SCAN+rVV10 gave after the learned potential's quench.", "known_error": "It was 4% from the measured density (root mean square) in 45 oxide glasses and dense films.", "g_per_cm3": 6.12}, "thermal_conductivity": {"method": "Calculated by the harmonic theory of Allen and Feldman, in r²SCAN+rVV10 without spin, by our plane-wave PAW DFT code. That relaxed the cell's atoms again at its volume, to 0.003 eV/Å, and found its force constants by perturbation theory, at 500 eV and Γ. They were interpolated to 4×4×4 wavevectors, with the long-ranged forces of the Born charges. A mode's diffusivity sums its couplings to the others by the heat flux, and we gave that sum's delta function a Gaussian's standard deviation of 1.2 meV, which is four spacings of the lower half of the modes. The modes have Bose–Einstein statistics, and the structure is frozen at every temperature. Anharmonicity, the long free paths of sound waves, any electrons' heat and a film's interfaces are left out.", "known_error": "It usually reads low, and it failed its check on films. For about 55 bulk oxide glasses at room temperature, it gave a median 0.8 of the measured value, and 0.65 to 1.1 for eight in ten. About a quarter of those were measured as diffusivities, which we multiplied by our own heat capacities. For 19 oxide and nitride films the median was 0.8 too, but that range was 0.5 to 1.6, and it predicted the changes between one laboratory's films no better than assuming none. In–Zn and In–Ga–Zn oxides read 0.45 to 0.75, and no oxide of Hf or Zr could be checked. Other temperatures are nearly unchecked, and the cold values can be much lower still, as Si₃N₄'s was at 100 K.", "at_300_k_w_per_m_k": 0.877, "along_x_y_and_z_at_300_k_w_per_m_k": [0.861, 0.914, 0.857], "by_temperature_w_per_m_k": {"100 K": 0.402, "150 K": 0.578, "200 K": 0.709, "250 K": 0.806, "300 K": 0.877, "400 K": 0.971, "500 K": 1.03, "600 K": 1.06}}, "dielectric_response": {"method": "Perturbation theory in r²SCAN+rVV10 by our DFT code, on a shifted 2×2×2 mesh, with the ions' part from the harmonic modes at Γ. One soft mode can dominate that part in a cell.", "known_error": "These weren't themselves checked against measurements. In 356 oxide cells both constants were a median 2% above those of a method in VASP, whose static constant erred by about 25% against measured oxides. That one was 1.6 to 1.8 times too high for five of nine films with much La or Zr, and only 0.4 to 0.6 of the four highest measured constants, those of Nb₂O₅, SrTa₂O₆, LaLuO₃ and a bismuth borate.", "electronic_dielectric_constant": 5.17, "static_dielectric_constant": 26.6, "mean_born_charges_e": {"O": -2.65, "Ta": 6.67, "Ti": 5.27}}, "run_times": ["r²SCAN+rVV10 relaxation, perturbation theory with a field and Allen–Feldman sums in our DFT code (100 atoms): 563 s on 16 vCPUs (AMD EPYC)."]}